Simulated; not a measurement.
{"formula": "Nb3NiAl3Si2", "space_group": "P-62m", "property": "orbital make-up of the electronic states", "method": {"name": "r²SCAN, with Löwdin's projections of the states", "program": "our DFT code", "known_error": "In our tests on 61 crystals, our DFT code and VASP agreed within 0.05 eV on a centre and 1 point on a share nine times in ten, but another choice of orbitals often changes a share by 10 to 60% of itself, and typically moves a centre by 0.1 eV, or by 0.3 for an early metal's d and 0.7 for a metal's p."}, "notes": ["Our DFT code projects the states on free atoms' orbitals, made orthogonal by Löwdin's method, and our own script averages over energy, so counts and shares are approximate.", "A shell's centre is the mean energy of the middle 80% of its filled states, over all its element's atoms, and its marks are the means around their 10% and 90% points. Its count includes its share of the bonds, so a formally empty shell has one too.", "Energies are from the Fermi level, and states are counted down to −12 eV, or −17 for Nb 4d, Al 3p and Si 3p. A shell may have gaps between its marks, so its centre is a mean and needn't be a level. Weight in a distant band can pull a mark far out, and the centre too.", "Densities of states are of both spins, and are converged to about 5%, except beside narrow peaks and in dips. Those at the Fermi level are averaged over about 0.1 eV, so beside a steep edge they take in its tail.", "The rest of the states lies in shells that aren't named, such as most elements' outer s, or in no orbital, as between the atoms. Most metals' empty p shells aren't projected on, so their neighbours' counts and shares take in part of that weight."], "values": {"filled_shells": {"Nb 4d": {"electrons_per_atom": 4.6, "centre_eV": -2.62, "lower_mark_eV": -6.5, "upper_mark_eV": -0.6}, "Ni 3d": {"electrons_per_atom": 8.9, "centre_eV": -2.77, "lower_mark_eV": -4.1, "upper_mark_eV": -1.3}, "Al 3p": {"electrons_per_atom": 2.2, "centre_eV": -4.38, "lower_mark_eV": -9.0, "upper_mark_eV": -1.3}, "Si 3p": {"electrons_per_atom": 2.8, "centre_eV": -4.25, "lower_mark_eV": -7.1, "upper_mark_eV": -2.1}}, "states_at_the_fermi_level_per_eV_per_atom": 0.19, "mean_states_per_eV_per_atom_in_ranges_from_the_fermi_level": {"−1.5 to 0 eV": 0.58, "−0.3 to 0 eV": 0.21, "0 to 0.3 eV": 0.3, "0 to 1.5 eV": 0.43}, "shares_at_the_fermi_level_percent": {"Nb 4d": 75, "Al 3p": 10, "Ni 3d": 6, "Si 3p": 3, "the rest": 6}, "states_at_the_fermi_level_per_eV_per_atom_of_its_element": {"Nb 4d": 0.43, "Ni 3d": 0.11, "Al 3p": 0.056, "Si 3p": 0.023}}, "structure": {"cell": {"a": 6.582, "c": 3.507}, "sites": [["Nb", "3f", 0.4057, 0, 0], ["Ni", "1a", 0, 0, 0], ["Al", "3g", 0.752, 0, 0.5], ["Si", "2d", "1/3", "2/3", 0.5]], "relaxed_in": "r²SCAN", "starting_structure": "a calculated one from the Alexandria database"}, "ground_state": {"method": "r²SCAN", "program": "our DFT code", "energy_above_hull_meV_per_atom": 61, "magnetic_order": "none"}, "notes_on_the_results": {"notes": ["Within 1.5 eV of the Fermi level the density of states, per eV and atom and averaged over about 0.1 eV, is highest (1.04) at −0.95 eV. It stays above half of that from −1.28 to −0.58 eV. Within 1.5 eV of the Fermi level it is lowest (0.15) at +1.25 eV."]}, "run_times": {"this_property": ["Our DFT code, r²SCAN single point with density of states (9 atoms, 360 k-points, 2,736-point k-mesh for the density of states): 15 s on 16 vCPUs (AMD EPYC)."]}}